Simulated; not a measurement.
{"formula": "TlUCl5", "space_group": "C2/c", "property": "effective masses", "method": {"name": "r²SCAN+U without spin–orbit coupling or phonons, as the bare bands' conductivity masses, averaged over each edge's carriers at 300 K", "program": "The DFT code and BoltzTraP2 26.3.1"}, "notes": ["A carrier's mass is the harmonic mean over directions.", "The distance to the next band is the least at one k-point, among the states within 0.1 eV of the edge.", "The moments are held in their order, which a real crystal may have lost at 300 K. Another order, even of nearly the same energy, can halve or double a heavy mass.", "Values are capped at 50 mₑ. A heavier mass is only rough, and the interpolation's noise can make it far too light.", "These masses can depend strongly on the U, and with the same U two codes differed by a quarter in one of our tests. Real carriers in such a crystal may hop as small polarons, which are left out.", "In reality an actinide's 5f bands are much changed by spin–orbit coupling and by correlation, which are left out, so the figures for any edge that is made of them are only a rough guide.", "Coordinates of k are in the reciprocal axes of the conventional cell.", "The remaining notes are on the crystal's structure and ground state.", "The ground state's moments on uranium are the spins alone, without the orbital moments that spin–orbit coupling brings. The real moments on uranium, and their order, may be quite different, or they may vanish.", "In our tests on UO₂, CeO₂ and CeF₃, the gap in r²SCAN+U was about 1 to 3 eV too narrow (against the measured gaps in Chen and Kaltsoyannis, J. Phys. Chem. C 126, 11426, 2022; Lukens et al., Chemical Science, 2023; and Itoh et al., Journal of Luminescence, 2009).", "With spin–orbit coupling a gap in r²SCAN+U is usually too narrow, so it needn't be nearer the real one than the gap without.", "r²SCAN+U can choose the wrong magnetic order, or give one to a crystal that really has none."], "caution": "Some of these results are doubtful; see the notes after them.", "structure": {"cell": {"a": 11.925, "b": 8.185, "c": 10.807, "beta": 113.46}, "sites": [["Tl", "4e", 0, 0.4752, 0.25], ["U", "4a", 0, 0, 0], ["Cl", "4e", 0, 0.0681, 0.25], ["Cl", "8f", 0.0897, 0.2927, 1.0117], ["Cl", "8f", 0.2147, 0.1222, 0.6213]], "relaxed_in": "r²SCAN+U (U = 1 eV on uranium)", "starting_structure": "a calculated one from the Alexandria database"}, "values": {"electron_mass_mₑ": "over 50", "electron_masses_by_direction_mₑ": {"along a": "over 50", "along b": "over 50", "normal to the ab plane": "over 50"}, "electron_density_of_states_mass_mₑ": 22, "effective_density_of_conduction_states_at_300_K_per_cm3": 2.5e+21, "conduction_bottom_at": "zone-boundary point k = (0.5, 0.5, −0.5)", "distance_to_the_next_conduction_band_of_its_spin_eV": 0.28, "hole_mass_mₑ": "over 50", "hole_masses_by_direction_mₑ": {"at 2° from a": 37, "along b": 40, "at 2° from the normal to the ab plane": "over 50"}, "hole_density_of_states_mass_mₑ": 15, "effective_density_of_valence_states_at_300_K_per_cm3": 1.5e+21, "valence_top_at": "zone-boundary point k = (1, 0, 0)", "distance_to_the_next_valence_band_of_its_spin_eV": 0.0}, "ground_state": {"method": "r²SCAN+U", "program": "dft", "energy_above_hull_meV_per_atom": 32, "magnetic_order": "antiferromagnetic"}, "notes_on_the_results": {"notes": ["The conduction band comes within 0.02 eV of its bottom at the zone-boundary point k = (1, 0, 0) too.", "Electrons, whose edge lies at the zone-boundary point k = (0.5, 0.5, −0.5): 86 mₑ along a, 180 along b and 7400 normal to the ab plane, with a harmonic mean of 170. Their band comes within 0.02 eV of that edge at the zone-boundary point k = (1, 0, 0), where the gap counts as direct. Their density-of-states mass, with all bands and valleys, is 21.8 mₑ. At the edge's own wavevector, the next band of its spin lies 0.34 eV higher. Among the states within 0.1 eV of the edge, that vertical distance falls to about 0.28 eV.", "Holes, whose edge lies at the zone-boundary point k = (1, 0, 0): 36.6 mₑ at 2° from a, 39.5 along b and 170 at 2° from the normal to the ab plane, with a harmonic mean of 51. Their density-of-states mass, with all bands and valleys, is 15.4 mₑ. At the edge's own wavevector, the next band of its spin lies 0.08 eV lower. Among the states within 0.1 eV of the edge, that vertical distance falls to zero.", "The gap of these bands, 1.94 eV, is well under HSE06's, 3.33, so their edges may be other states than the real ones, or have other shapes."], "on_the_method": {"known_error": "We have no test on magnets or on bands as narrow as its electrons' and holes', whose masses depend strongly on the functional and the U, and whose real carriers often hop as small polarons."}}, "run_times": {"this_property": ["r²SCAN+U single point with band energies, 4 runs (14 atoms, 75 k-points, spin-polarised): from 59 s (bands at 62 k-points) to 4.2 min (bands at 320 k-points) on 16 vCPUs, summing to 8.1 min.", "BoltzTraP2, band interpolation and Boltzmann transport (14 atoms, 10 bands, 62 irreducible k-points): 4 s on 4 vCPUs (AMD EPYC).", "Together these used 2.2 vCPU-hours."]}}